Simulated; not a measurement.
{"formula": "C15H12CrN2O2S2", "space_group": "P-1", "property": "electric field gradients and quadrupole couplings", "method": {"name": "r²SCAN+rVV10", "program": "dft", "known_error": "In our tests on 74 crystals, 83 quadrupole couplings of various elements lay typically 10% from the measured ones, and within 25% four times in five, though small ones can be far off."}, "notes": ["The gradients are for atoms at rest. Vzz is the tensor's principal value of largest size. A coupling is the size of eQVzz/h, for the isotope's tabulated quadrupole moment Q (Stone, IAEA, INDC(NDS)-0833, 2021). A site's number counts its element's sites in the structure's order.", "Our tests had no ²H, and no ¹⁴N in a molecule. Where water or a CH₃, NH₃ or NH₄ group turns, a measured coupling is an average, and can be far smaller.", "The remaining notes are on the crystal's structure and ground state.", "In a crystal of molecules, the gap in r²SCAN+rVV10 was typically 35 to 45% narrower than by G₀W₀ in our tests."], "caution": "Some of these results are doubtful; see the notes after them.", "values": {"sites": {"N1": {"Vzz_1e21_V_per_m2": 7.07, "asymmetry": 0.33, "Vzz_axis": "at 44° to its shortest bond (to C)", "isotope": "14N", "quadrupole_coupling_size_MHz": 3.49, "highest_NQR_line_MHz": 2.91}, "N2": {"Vzz_1e21_V_per_m2": 7.09, "asymmetry": 0.3, "Vzz_axis": "at 44° to its shortest bond (to C)", "isotope": "14N", "quadrupole_coupling_size_MHz": 3.5, "highest_NQR_line_MHz": 2.89}, "H1": {"Vzz_1e21_V_per_m2": 2.95, "asymmetry": 0.06, "isotope": "2H", "quadrupole_coupling_size_MHz": 0.204, "highest_NQR_line_MHz": 0.156}, "H2": {"Vzz_1e21_V_per_m2": 2.83, "asymmetry": 0.04, "isotope": "2H", "quadrupole_coupling_size_MHz": 0.196, "highest_NQR_line_MHz": 0.149}, "H3": {"Vzz_1e21_V_per_m2": 2.88, "asymmetry": 0.04, "isotope": "2H", "quadrupole_coupling_size_MHz": 0.199, "highest_NQR_line_MHz": 0.151}, "H4": {"Vzz_1e21_V_per_m2": 2.96, "asymmetry": 0.06, "isotope": "2H", "quadrupole_coupling_size_MHz": 0.205, "highest_NQR_line_MHz": 0.156}, "H5": {"Vzz_1e21_V_per_m2": 2.89, "asymmetry": 0.05, "isotope": "2H", "quadrupole_coupling_size_MHz": 0.2, "highest_NQR_line_MHz": 0.152}, "H6": {"Vzz_1e21_V_per_m2": 2.79, "asymmetry": 0.04, "isotope": "2H", "quadrupole_coupling_size_MHz": 0.192, "highest_NQR_line_MHz": 0.146}, "H7": {"Vzz_1e21_V_per_m2": 2.88, "asymmetry": 0.06, "isotope": "2H", "quadrupole_coupling_size_MHz": 0.199, "highest_NQR_line_MHz": 0.152}, "H8": {"Vzz_1e21_V_per_m2": 2.93, "asymmetry": 0.04, "isotope": "2H", "quadrupole_coupling_size_MHz": 0.202, "highest_NQR_line_MHz": 0.154}, "H9": {"Vzz_1e21_V_per_m2": 2.92, "asymmetry": 0.05, "isotope": "2H", "quadrupole_coupling_size_MHz": 0.202, "highest_NQR_line_MHz": 0.154}, "H10": {"Vzz_1e21_V_per_m2": 2.83, "asymmetry": 0.04, "isotope": "2H", "quadrupole_coupling_size_MHz": 0.195, "highest_NQR_line_MHz": 0.149}, "H11": {"Vzz_1e21_V_per_m2": 2.79, "asymmetry": 0.03, "isotope": "2H", "quadrupole_coupling_size_MHz": 0.192, "highest_NQR_line_MHz": 0.146}, "H12": {"Vzz_1e21_V_per_m2": 2.83, "asymmetry": 0.07, "isotope": "2H", "quadrupole_coupling_size_MHz": 0.195, "highest_NQR_line_MHz": 0.15}, "Cr": {"Vzz_1e21_V_per_m2": 6.73, "asymmetry": 0.33, "isotope": "53Cr", "quadrupole_coupling_size_MHz": 24.4, "highest_NQR_line_MHz": 12.4}, "C1": {"Vzz_1e21_V_per_m2": -2.4, "asymmetry": 0.9}, "C2": {"Vzz_1e21_V_per_m2": 2.24, "asymmetry": 0.41}, "C3": {"Vzz_1e21_V_per_m2": -6.14, "asymmetry": 0.05}, "C4": {"Vzz_1e21_V_per_m2": -6.28, "asymmetry": 0.04}, "C5": {"Vzz_1e21_V_per_m2": 2.7, "asymmetry": 0.33}, "C6": {"Vzz_1e21_V_per_m2": 2.45, "asymmetry": 0.26}, "C7": {"Vzz_1e21_V_per_m2": 2.04, "asymmetry": 0.83}, "C8": {"Vzz_1e21_V_per_m2": 3.18, "asymmetry": 0.14}, "C9": {"Vzz_1e21_V_per_m2": 3.02, "asymmetry": 0.17}, "C10": {"Vzz_1e21_V_per_m2": 2.78, "asymmetry": 0.18}, "C11": {"Vzz_1e21_V_per_m2": 2.37, "asymmetry": 0.12}, "C12": {"Vzz_1e21_V_per_m2": 2.84, "asymmetry": 0.12}, "C13": {"Vzz_1e21_V_per_m2": 2.84, "asymmetry": 0.08}, "C14": {"Vzz_1e21_V_per_m2": 0.77, "asymmetry": 0.31}, "C15": {"Vzz_1e21_V_per_m2": 3.45, "asymmetry": 0.18}, "O1": {"Vzz_1e21_V_per_m2": -0.91, "asymmetry": 0.35, "isotope": "17O", "quadrupole_coupling_size_MHz": 0.565, "highest_NQR_line_MHz": 0.166}, "O2": {"Vzz_1e21_V_per_m2": -1.18, "asymmetry": 0.94, "isotope": "17O", "quadrupole_coupling_size_MHz": 0.728, "highest_NQR_line_MHz": 0.194}, "S1": {"Vzz_1e21_V_per_m2": 18.9, "asymmetry": 0.75, "isotope": "33S", "quadrupole_coupling_size_MHz": 31.8, "highest_NQR_line_MHz": 17.3}, "S2": {"Vzz_1e21_V_per_m2": 18.5, "asymmetry": 0.7, "isotope": "33S", "quadrupole_coupling_size_MHz": 31.0, "highest_NQR_line_MHz": 16.7}}}, "structure": {"cell": {"a": 7.618, "b": 9.679, "c": 11.526, "alpha": 67.3, "beta": 85.83, "gamma": 67.87}, "sites": [["N", "2i", 0.0101, 0.1194, 0.3624], ["N", "2i", 0.0387, 0.7685, 0.8588], ["H", "2i", 0.0347, 0.5371, 0.2809], ["H", "2i", 0.1293, 0.2232, 0.9426], ["H", "2i", 0.1446, 0.4067, 0.0409], ["H", "2i", 0.1661, 0.3848, 0.5355], ["H", "2i", 0.2739, 0.1572, 0.4408], ["H", "2i", 0.291, 0.5672, 0.73], ["H", "2i", 0.3533, 0.5507, 0.0346], ["H", "2i", 0.4307, -0.0011, 0.8967], ["H", "2i", 0.4541, 0.0968, 0.6469], ["H", "2i", 0.426, 0.4001, 0.8659], ["H", "2i", 0.4814, 0.407, 0.7126], ["H", "2i", 0.4866, 0.3011, 0.4335], ["Cr", "2i", 0.0683, 0.1365, 0.7371], ["C", "2i", 0.0553, 0.1984, 0.2484], ["C", "2i", 0.0889, 0.3545, 0.7326], ["C", "2i", 0.1213, 0.874, 0.1596], ["C", "2i", 0.1327, 0.7522, 0.3827], ["C", "2i", 0.1766, 0.2284, 0.8508], ["C", "2i", 0.1944, 0.3131, 0.6356], ["C", "2i", 0.1964, 0.2709, 0.2415], ["C", "2i", 0.221, 0.3816, 0.127], ["C", "2i", 0.2944, 0.242, 0.3519], ["C", "2i", 0.3357, 0.1106, 0.8265], ["C", "2i", 0.3466, 0.1619, 0.6939], ["C", "2i", 0.3381, 0.4632, 0.1239], ["C", "2i", 0.4115, 0.3236, 0.3477], ["C", "2i", 0.4342, 0.4796, 0.7699], ["C", "2i", 0.4356, 0.4359, 0.2335], ["O", "2i", 0.2442, 0.8804, 0.0947], ["O", "2i", 0.2642, 0.6786, 0.4556], ["S", "2i", 0.1526, 0.9522, 0.6381], ["S", "2i", 0.1929, 0.8537, 0.8388]], "relaxed_in": "r²SCAN+rVV10", "starting_structure": "a measured one from the Crystallography Open Database"}, "ground_state": {"method": "r²SCAN+rVV10", "program": "dft", "energy_above_hull_meV_per_atom": 306, "magnetic_order": "none"}, "notes_on_the_results": {"notes": ["By Löwdin's projections, N1's p orbital along the axis of Vzz holds 1.09 electrons, and the two across it 1.47 each on average; N2's p orbital along the axis of Vzz holds 1.09 electrons, and the two across it 1.47 each on average. These counts move charge from anions to cations, so they compare only between sites with like neighbours, and to about 0.03 electron. In our tests such counts followed large changes of a gradient, but not always those of about 10%.", "Where the asymmetry is near 1, Vzz's sign and axis say little.", "The remaining notes are on the crystal's structure and ground state.", "Its volume ends 5% smaller than in the measured structure from which it began. The calculation leaves out thermal and zero-point expansion."]}, "run_times": {"this_property": ["r²SCAN+rVV10 single point with electric field gradients (68 atoms, 60 k-points): 64 s on 16 vCPUs (Intel Xeon).", "r²SCAN+rVV10 single point (68 atoms, 60 k-points): 84 s on 16 vCPUs (Intel Xeon).", "Together these used 39 vCPU-minutes."]}}